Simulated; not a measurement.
{"formula": "LiAgPd2F6", "space_group": "R3", "property": "Bader charges", "method": {"name": "r²SCAN, with Bader's analysis of the density", "program": "our DFT code", "known_error": "In our tests on over 100 crystals, our DFT code's and VASP's mean charges of an element differed by 0.01 e in the median, and by about 0.3 e at most, in perchlorates, where our DFT code's match a calculation with all the electrons."}, "notes": ["A Bader charge is not an oxidation state: in a salt it's usually smaller, and in an alloy it also counts how the atoms share the space.", "Our own script averages the atoms' charges, and gives any maximum of the density on a bond between two like atoms of a non-metal or metalloid to those atoms.", "The remaining notes are on the crystal's structure and ground state.", "r²SCAN can choose the wrong magnetic order, or give one to a crystal that really has none."], "caution": "The crystal's structure or ground state is in some doubt; see the notes after the results.", "values": {"mean_charges_e": {"Li": 0.93, "Ag": 0.78, "Pd": 1.3, "F": -0.72}, "mean_basin_volumes_Å3": {"Li": 3.3, "Ag": 18.9, "Pd": 14.5, "F": 13.5}}, "structure": {"cell": {"a": 5.574, "c": 14.726}, "sites": [["Li", "3a", 0, 0, 0], ["Ag", "3a", 0, 0, 0.4807], ["Pd", "3a", 0, 0, 0.2035], ["Pd", "3a", 0, 0, 0.6931], ["F", "9b", 0.0023, 0.3387, 0.9491], ["F", "9b", 0.0758, 0.7177, 0.7706]], "relaxed_in": "r²SCAN", "starting_structure": "a calculated one from the Alexandria database"}, "ground_state": {"method": "r²SCAN", "program": "our DFT code", "energy_above_hull_meV_per_atom": 41, "magnetic_order": "ferrimagnetic"}, "notes_on_the_results": {"notes": ["The remaining notes are on the crystal's structure and ground state.", "Its opposed Pd moments are equal, as in an antiferromagnet, and it counts as ferrimagnetic only because no symmetry relates their sites.", "Without a U, the gap in r²SCAN of a compound with moments on an open d shell can be several times too narrow."]}, "run_times": {"this_property": ["Our DFT code, r²SCAN single point with Bader charges (10 atoms, 7×7×7 k-mesh, spin-polarised): 10 s on 16 vCPUs (AMD EPYC)."]}}